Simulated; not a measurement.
{"formula": "AgC3O5N5", "space_group": "P2_1/c", "property": "point defect", "of": {"defect": "C vacancy", "site": ["C", "4e", 0.2149, 0.5266, 0.3564]}, "method": {"name": "r²SCAN supercell at one k-point, searched from several starting structures in PBEsol, corrected for its size, and set against HSE06's band edges", "program": "VASP 6.6.1, with our DFT code for the band edges and the permittivity, and pydefect 0.10.1 for the correction"}, "notes": ["Only the nearest neighbours are listed, so longer bonds may be left out.", "The remaining notes are on the crystal's structure and ground state.", "r²SCAN puts Cu's and Ag's filled d levels too high, so such a compound's gap is typically 0.8 to 1.5 eV too narrow, and can close."], "caution": "Some of these results are doubtful; see the notes after them.", "values": {"stable_charges": null, "transition_levels": null, "formation_energy_with_fermi_level_at_valence_band_top_eV": null, "formation_energy_with_fermi_level_in_mid_gap_eV": null}, "structure": {"cell": {"a": 10.09, "b": 5.091, "c": 14.322, "beta": 103.53}, "sites": [["Ag", "4e", 0.1285, 0.1582, 0.1314], ["C", "4e", 0.2149, 0.5266, 0.3564], ["C", "4e", 0.3201, 0.1505, 0.8413], ["C", "4e", 0.4531, 0.2052, 0.9017], ["O", "4e", 0.0546, 0.66, 0.7954], ["O", "4e", 0.0969, 0.6635, 0.4681], ["O", "4e", 0.1786, 0.6768, 0.2042], ["O", "4e", 0.2292, 0.1791, 0.9966], ["O", "4e", 0.4241, 0.0526, 0.2781], ["N", "4e", 0.1456, 0.6885, 0.2831], ["N", "4e", 0.1771, -0.008, 0.9428], ["N", "4e", 0.3056, 0.1994, 0.2656], ["N", "4e", 0.4714, 0.5977, 0.5139], ["N", "4e", 0.4882, 0.6112, 0.1387]], "relaxed_in": "r²SCAN", "starting_structure": "a measured one from the Crystallography Open Database"}, "ground_state": {"method": "r²SCAN", "program": "our DFT code", "energy_above_hull_meV_per_atom": 906, "magnetic_order": "none"}, "notes_on_the_results": {"notes": ["Charges from +2 to −2 were calculated, in a supercell of 112 atoms whose images lie 10.2 Å apart. There, at one mean-value k-point, away from Γ, VASP relaxed 19 defect structures with PBEsol, and then, with r²SCAN, the best at each charge that the defect held. A relaxation stops, often at its first step in the second functional, once it is predicted to gain under 4 meV more in the first or 8 meV in the second, and that gain is counted. One that runs out of steps may have up to 50 meV left. The size correction (after Kumagai and Oba) uses a static permittivity of 4.0 to 5.4 by axis. Of two sites it is on the one that is lowest at a charge of 0, by 0.60 eV in PBEsol. Its other charges were started only there, and on another site its levels may differ.", "The band edges are HSE06's, by our DFT code, 2.7 eV apart. Aligned by the mean electrostatic potential, HSE06's valence-band top lies 0.76 eV below r²SCAN's, and its conduction-band bottom 0.48 eV above r²SCAN's, whose gap is 1.46 eV with the supercell's settings. Unless it is said below, a deep level stays put while those edges move, so its depth changes by that edge's shift.", "The defect's levels aren't settled, since at a charge of +2, 0 and −2 a run didn't finish or didn't settle.", "The study goes on without counting those runs of the defect, so none of the numbers below is settled. That leaves no calculated state at a charge of −2, though one there may be stable. It may lie far lower, so any formation energy below may be far too high, and any charge beyond those that were calculated is a guess. As the Fermi level rises through the gap, the defect's charge goes from +1 to 0. (+1/0) lies 0.91 eV above the valence-band top and 1.78 eV below the conduction-band bottom. But one of the defect's orbitals is on the border between those that move with their band edge and those that don't, which leaves its donor level (between 1.78 and 2.54 eV below the conduction-band bottom) and its deepest level (between 0.15 and 0.91 eV from the nearer band edge) unsettled.", "At a charge of 0, one O atom nearby moves 2.0 Å, and then has 1 N at 1.22 Å, and one C and one N have formed a bond of 1.46 Å. At a charge of +1, with one unpaired electron and 80% of the atoms' spin on two O, one N and one Ag, one O atom nearby moves 2.3 Å, into the empty site, and then has 1 N at 1.23 Å, and one C and one N have formed a bond of 1.46 Å.", "Formation energy, not settled: 0.69 eV with the Fermi level in mid-gap (−0.23 eV at the valence-band top and 0.69 eV at the conduction-band bottom), with a chemical potential, counted from the element at 0 K, of 0.00 eV for C, in equilibrium with elemental C. By these energies the crystal can't form from N₂ and O₂ at 1000 K and 1 bar (−1.03 eV for N and −1.10 eV for O), so, of the growths that its competing phases allow, the one that needs the least of those gases is taken, whether or not it is the best. Where the energy is below zero, the defect would form until it had moved the Fermi level. These energies put the crystal 900 meV per atom above its competing phases of other formulas, so it is taken as level with them, which narrows the chemical potentials' range or fixes them.", "At a charge of +1 the defect can capture an electron from the conduction-band bottom, which frees 1.78 eV. Its luminescence isn't settled, since its level (+1/0) turns on whether one of its orbitals moves with a band edge, which is in doubt, so these numbers are only for information. The atoms then move, by 6.7 amu^½ Å in mass-weighted distance, and give 0.63 eV to phonons, so the emission peaks at 1.15 eV. Of that relaxation, 0.13 eV is the correction for the cell's size, mostly for the ions' polarisation beyond it. The motion and its forces are only those within the cell. By the forces that set off that motion, the phonons' mean energy is 79 meV, and so the Huang–Rhys factor is 8.0. That makes the band 0.53 eV wide at half its height in the cold, and 0.55 eV at 300 K. The two states' parabolas cross 0.52 eV up, which is the classical barrier to capture without light. Any error in HSE06's gap passes into these energies.", "At a charge of +2, 0 and −2 at least one starting structure didn't settle, or rearranged the whole cell, and is left out. It didn't settle on every site, so a lower one may have been missed."], "on_the_method": {"known_error": "This sort of defect wasn't checked systematically, but donors' levels deeper than 0.1 eV were 0.4 eV from measured ones on average, and anion vacancies' 0.6 eV; formation energies were 0.5 eV off for Schottky and Frenkel pairs, nearly all in halides, and a like calculation of neutral oxygen vacancies was 0.8 eV off."}}, "run_times": {"this_property": ["Our DFT code, r²SCAN single point (56 atoms, 18 k-points): 10 s on 16 vCPUs (AMD EPYC).", "Our DFT code, HSE06 single point with band energies (56 atoms, 18 k-points, bands at 4 k-points): 7.4 min on 32 vCPUs (AMD EPYC).", "Our DFT code, r²SCAN single point with band energies (56 atoms, 30 k-points, bands at 4 k-points): 18 s on 16 vCPUs (AMD EPYC).", "Our DFT code, r²SCAN DFPT Γ-point phonons, permittivity and Born charges with their ground state (56 atoms, 36 k-points, further k-points of its own for the field's response): 6.7 min on 16 vCPUs (AMD EPYC).", "pydefect, finite-size charge corrections, 11 runs: 2 to 3 s each on 4 vCPUs, summing to 23 s.", "Its runs, timed or not, include those on the perfect crystal, and any on an element, but not those behind its hull of competing phases."]}}